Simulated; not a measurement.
{"formula": "CeOs4P12", "space_group": "Im-3", "property": "the elastic constants, and the bulk, shear and Young's moduli", "method": {"name": "small strains, starting from the crystal as relaxed in BLYP", "program": "our DFT code", "run_in": "BLYP", "as_run": ["Our DFT code strained the relaxed crystal, in BLYP."], "in_general": "The cell is strained slightly along each independent direction, its atoms are relaxed, and the elastic constants are read from the stresses, in the ground state's own method and magnetic order. The moduli are Hill's means for a dense polycrystal at 0 K. They say how a perfect crystal gives at first, and nothing of when it yields or breaks. Our DFT code, VASP or ABINIT gives the forces and stresses, and our own scripts fit the constants to them. Outside our DFT code they also relax the atoms, and they correct VASP's stress for its cutoff."}, "notes": ["Our DFT code strained the relaxed crystal, in BLYP."], "values": {"bulk_modulus_in_GPa": 144, "shear_modulus_in_GPa": 110, "Young's_modulus_in_GPa": 264}, "structure": {"cell": {"a": 8.27}, "sites": [["Ce", "2a", 0, 0, 0], ["Os", "8c", 0.25, 0.25, 0.25], ["P", "24g", 0, 0.1427, 0.3536]], "relaxed_in": "BLYP", "starting_structure": "a calculated one from the Materials Project"}, "notes_on_the_results": {"notes": ["Elastic constants in GPa (atoms relaxed under strains of about 1%): C₁₁ = 294, C₁₂ = 69.0, C₄₄ = 109.", "A polycrystal, by Hill's mean: bulk modulus 144 GPa, shear modulus 110 GPa, Young's modulus 264 GPa, Poisson's ratio 0.19."]}, "run_times": {"this_calculation": ["Our DFT code, BLYP relaxation in a fixed cell for the elastic constants, 2 runs (17 atoms, 10×10×10 k-mesh): 2.1 min (4 steps) and 3.5 min (5 steps) on 16 vCPUs."]}}